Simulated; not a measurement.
{"material": "amorphous Al₀.₆Nb₀.₄O₁.₉ on GaAs", "family": "amorphous insulators on silicon, germanium and other cubic channels", "design": {"channel": "GaAs", "host": "Al", "guest": "Nb", "share": 0.4, "nitrogen": 0}, "what": "one cell of amorphous Al₀.₆Nb₀.₄O₁.₉", "formula": "Al23Nb15O72", "method": "Quenched from the melt with the learned potential PET-MAD, which also gave the vibrations, and relaxed with its cell in r²SCAN (our DFT code). The gap with vibrations is from one snapshot, so its difference from the gap at rest is noisy. A gap is at Γ. It passes over one filled level for every 20 anions, and up to as many empty ones that are spread over fewer than ten atoms. The number of empty levels that are passed over is 4 in r²SCAN, 4 in HSE06, and in dielectric-dependent PBE0 4 at rest and 2 in the snapshot. So those four gaps may not all end on the same level. With 2 empty levels passed over in each, and the same filled ones, the gaps would be 3.56, 4.65, 5.82 and 5.58 eV. Our DFT code is version 0.2.0, and VASP is version 6.6.1, in our patched build r10. PET-MAD gives forces in two ways, as the gradient of its energy and by a quicker direct prediction, which needn't agree with it. This cell was quenched with the gradient, and the glasses in the method's own check against measurements with the direct forces. The optical permittivity is from r²SCAN in VASP.", "check_against_measurements": {"summary": "This method failed its check, against internal photoemission from one group on 12 channels and photoemission from seven groups on silicon. Between channels, a change in the insulator's conduction edge over the channel's valence edge was 0.68 eV off (root mean square), where 0.5 was allowed and predicting no change gives 0.70. A change of insulator was 0.69 eV off for electrons, against 0.64, and 0.87 for holes, against 0.92. Without silica, both were about twice as far off as predicting no change. Against internal photoemission, the conduction edges of insulators other than silica lay 0.5 eV too low on silicon, on average, and 0.5 eV too high on germanium. Barriers for holes were 0.7 eV too high on average, and Al₂O₃'s and HfO₂'s on silicon 0.9 to 2.3 eV too high. Nine of the alloy channels weren't compared, SiGe among them. The channel's gap, which the barrier for electrons subtracts, is unchecked, as are the density, the permittivity and the bonds.", "properties": {}}, "caveats": ["By our own rule, a cell is partly crystallised if its cations' strongest Bragg peak is over half a perfect crystal's. Glassy ones have 0.15 to 0.4 of it, and some lie between.", "The hybrid's gaps of these glasses can miss those of real films by about 2 eV either way. Silica's is 9.9 eV against a measured 8.9 (Afanas'ev and Stesmans, 2000)."], "quench_ps": 14.1, "partly_crystallised": false, "density_g_cm3": 3.527, "optical_permittivity_zz": 3.406, "gap_ev": {"r2scan": 3.748, "hse06": 4.84, "dielectric_dependent_pbe0": 6.021, "dielectric_dependent_pbe0_with_vibrations": 5.579}, "cations": {"Al": {"anions_around": 4.391, "median_bond_angstrom": 1.799}, "Nb": {"anions_around": 5.867, "median_bond_angstrom": 1.974}}, "largest_force_left_ev_angstrom": 0.053, "structure_from_learned_potential": {"lattice_angstrom": [[11.479, 0.0, 0.0], [0.0, 11.479, 0.0], [0.0, 0.0, 11.479]], "sites_fractional": [["O", 0.1874, 0.0466, 0.3617], ["O", 0.4432, 0.592, 0.9972], ["O", 0.0198, 0.1813, 0.7803], ["O", 0.9652, 0.3652, 0.6379], ["O", 0.566, 0.996, 0.5323], ["Al", 0.8677, 0.7652, 0.4139], ["O", 0.1378, 0.2807, 0.9624], ["O", 0.2563, 0.487, 0.9271], ["O", 0.5415, 0.2046, 0.6278], ["Nb", 0.1054, 0.5585, 0.1894], ["O", 0.8941, 0.1755, 0.3263], ["Al", 0.7405, 0.5329, 0.7533], ["O", 0.0151, 0.5549, 0.0277], ["O", 0.5245, 0.1175, 0.1699], ["Al", 0.2056, 0.563, 0.4829], ["O", 0.1947, 0.7163, 0.899], ["Al", 0.1586, 0.266, 0.1298], ["Nb", 0.6739, 0.3412, 0.9809], ["Al", 0.6849, 0.2135, 0.5545], ["Al", 0.2527, 0.3393, 0.8715], ["Al", 0.4369, 0.1026, 0.5581], ["O", 0.7784, 0.4545, 0.0319], ["O", 0.9566, 0.0911, 0.9951], ["Al", 0.0425, 0.872, 0.5905], ["O", 0.2083, 0.4218, 0.1451], ["O", 0.0208, 0.0254, 0.5992], ["O", 0.8028, 0.9669, 0.0673], ["O", 0.012, 0.6976, 0.218], ["O", 0.1689, 0.6255, 0.3451], ["O", 0.6598, 0.1957, 0.4087], ["O", 0.2019, 0.3777, 0.7247], ["Al", 0.1479, 0.0117, 0.2227], ["O", 0.5137, 0.747, 0.5886], ["O", 0.8758, 0.6112, 0.4221], ["O", 0.4286, 0.1196, 0.4006], ["O", 0.4412, 0.8224, 0.8377], ["Nb", 0.0884, 0.1243, 0.9223], ["Nb", 0.9714, 0.178, 0.6226], ["Nb", 0.6487, 0.0614, 0.071], ["O", 0.6955, 0.3594, 0.5989], ["O", 0.0471, 0.5596, 0.7949], ["O", 0.5597, 0.7149, 0.3441], ["O", 0.3806, 0.6236, 0.7487], ["O", 0.5754, 0.9264, 0.0267], ["O", 0.6988, 0.5063, 0.2796], ["Nb", 0.8852, 0.1175, 0.1587], ["O", 0.3676, 0.9978, 0.6576], ["Al", 0.4435, 0.2037, 0.916], ["O", 0.0386, 0.8353, 0.0381], ["O", 0.2128, 0.6445, 0.1028], ["O", 0.18, 0.8589, 0.2188], ["O", 0.7171, 0.3953, 0.8217], ["O", 0.2414, 0.4182, 0.4818], ["Nb", 0.5509, 0.56, 0.3258], ["Al", 0.311, 0.0588, 0.7862], ["O", 0.1903, 0.8376, 0.6068], ["Nb", 0.5687, 0.0889, 0.3278], ["Al", 0.1056, 0.77, 0.322], ["Al", 0.8427, 0.5031, 0.3212], ["O", 0.9609, 0.79, 0.6848], ["O", 0.9986, 0.2533, 0.1592], ["O", 0.4047, 0.051, 0.9093], ["Al", 0.078, 0.4541, 0.6872], ["Nb", 0.3848, 0.459, 0.0737], ["O", 0.5947, 0.5422, 0.7034], ["Nb", 0.5676, 0.3686, 0.7015], ["O", 0.9891, 0.0006, 0.2049], ["O", 0.7315, 0.0869, 0.2227], ["O", 0.0692, 0.5491, 0.5624], ["Nb", 0.592, 0.8473, 0.4685], ["Al", 0.8615, 0.5776, 0.9979], ["O", 0.3251, 0.2145, 0.8041], ["O", 0.016, 0.8151, 0.442], ["Al", 0.9201, 0.4946, 0.5373], ["O", 0.065, 0.2283, 0.4813], ["O", 0.1776, 0.0125, 0.8446], ["O", 0.7685, 0.2169, 0.052], ["Al", 0.4615, 0.5894, 0.6122], ["Al", 0.1293, 0.5786, 0.9248], ["Nb", 0.3477, 0.8228, 0.5862], ["Al", 0.188, 0.7979, 0.0673], ["Al", 0.4392, 0.9142, 0.9626], ["Al", 0.9337, 0.6584, 0.7425], ["O", 0.4217, 0.5065, 0.2277], ["O", 0.841, 0.8256, 0.2769], ["O", 0.8149, 0.1534, 0.6074], ["O", 0.8454, 0.5679, 0.6485], ["Al", 0.2945, 0.3454, 0.6009], ["O", 0.321, 0.6473, 0.5412], ["O", 0.5922, 0.1677, 0.9548], ["Nb", 0.896, 0.8336, 0.1244], ["O", 0.5232, 0.5251, 0.4753], ["O", 0.2995, 0.1993, 0.5527], ["O", 0.422, 0.4216, 0.6421], ["O", 0.826, 0.6187, 0.8531], ["Al", 0.2102, 0.1795, 0.4234], ["O", 0.8843, 0.3916, 0.4252], ["O", 0.3556, 0.3026, 0.0054], ["O", 0.5475, 0.3937, 0.072], ["O", 0.5204, 0.33, 0.8552], ["Nb", 0.9971, 0.2935, 0.3332], ["O", 0.1652, 0.2655, 0.2953], ["O", 0.594, 0.9282, 0.3199], ["Nb", 0.3599, 0.6911, 0.8879], ["O", 0.7467, 0.815, 0.4948], ["O", 0.9741, 0.4584, 0.247], ["O", 0.1778, 0.1099, 0.1018], ["O", 0.331, 0.8356, 0.0297], ["O", 0.8206, 0.7037, 0.071], ["O", 0.3825, 0.8716, 0.4471]]}, "structure_after_r2scan": {"lattice_angstrom": [[11.313, 0.205, -0.004], [0.205, 11.298, 0.096], [-0.004, 0.096, 11.666]], "sites_fractional": [["O", 0.1836, 0.0392, 0.3642], ["O", 0.4467, 0.5807, 0.9834], ["O", 0.0173, 0.1757, 0.7759], ["O", 0.9651, 0.3675, 0.6373], ["O", 0.5622, 0.0076, 0.5186], ["Al", 0.8635, 0.7667, 0.4053], ["O", 0.1368, 0.2752, 0.9622], ["O", 0.2541, 0.4846, 0.9224], ["O", 0.5399, 0.2048, 0.633], ["Nb", 0.1038, 0.5546, 0.1809], ["O", 0.9, 0.1741, 0.3307], ["Al", 0.7369, 0.5346, 0.7504], ["O", 0.0156, 0.5604, 0.0208], ["O", 0.5156, 0.1379, 0.182], ["Al", 0.2054, 0.5568, 0.4771], ["O", 0.1974, 0.7196, 0.9055], ["Al", 0.1656, 0.2555, 0.1312], ["Nb", 0.6748, 0.3443, 0.9839], ["Al", 0.6807, 0.2183, 0.5521], ["Al", 0.2519, 0.3353, 0.8738], ["Al", 0.4348, 0.0993, 0.567], ["O", 0.7734, 0.4648, 0.026], ["O", 0.9584, 0.0964, 0.003], ["Al", 0.0353, 0.8708, 0.5779], ["O", 0.2074, 0.4142, 0.1403], ["O", 0.0223, 0.0253, 0.5916], ["O", 0.8017, 0.9782, 0.0738], ["O", 0.0124, 0.7009, 0.2113], ["O", 0.166, 0.6153, 0.3387], ["O", 0.6428, 0.2133, 0.4101], ["O", 0.1999, 0.3746, 0.7277], ["Al", 0.1525, 0.0054, 0.2256], ["O", 0.5174, 0.7431, 0.5768], ["O", 0.8718, 0.6108, 0.4178], ["O", 0.4041, 0.1348, 0.404], ["O", 0.4873, 0.8062, 0.8675], ["Nb", 0.0846, 0.1229, 0.918], ["Nb", 0.9743, 0.1799, 0.6165], ["Nb", 0.645, 0.0641, 0.0916], ["O", 0.6929, 0.362, 0.6043], ["O", 0.0455, 0.5679, 0.7874], ["O", 0.5516, 0.7164, 0.3405], ["O", 0.3711, 0.6692, 0.7314], ["O", 0.5737, 0.9246, 0.0676], ["O", 0.6956, 0.5036, 0.2789], ["Nb", 0.8863, 0.1206, 0.1666], ["O", 0.3759, 0.9853, 0.6688], ["Al", 0.4495, 0.1983, 0.9219], ["O", 0.0408, 0.839, 0.0366], ["O", 0.2225, 0.6363, 0.105], ["O", 0.1879, 0.85, 0.2157], ["O", 0.7165, 0.3963, 0.8212], ["O", 0.2474, 0.4101, 0.4837], ["Nb", 0.545, 0.5582, 0.3249], ["Al", 0.3197, 0.0522, 0.7947], ["O", 0.1837, 0.8345, 0.6032], ["Nb", 0.5548, 0.1014, 0.3362], ["Al", 0.1071, 0.7653, 0.3164], ["Al", 0.8417, 0.5007, 0.3203], ["O", 0.9481, 0.7957, 0.6714], ["O", 0.0059, 0.2497, 0.1651], ["O", 0.4199, 0.0421, 0.9121], ["Al", 0.0765, 0.4572, 0.685], ["Nb", 0.3802, 0.4576, 0.0727], ["O", 0.5866, 0.5452, 0.7058], ["Nb", 0.5669, 0.3672, 0.7083], ["O", 0.9907, 0.9935, 0.2083], ["O", 0.7298, 0.0915, 0.2358], ["O", 0.0687, 0.5493, 0.5579], ["Nb", 0.5825, 0.8484, 0.4582], ["Al", 0.8575, 0.5855, 0.9893], ["O", 0.331, 0.21, 0.8103], ["O", 0.0136, 0.8131, 0.4329], ["Al", 0.9174, 0.4962, 0.5338], ["O", 0.0742, 0.2284, 0.4815], ["O", 0.1864, 0.0073, 0.8534], ["O", 0.7704, 0.2284, 0.0682], ["Al", 0.4597, 0.5893, 0.6069], ["Al", 0.1283, 0.5832, 0.915], ["Nb", 0.3423, 0.8167, 0.5888], ["Al", 0.1913, 0.7934, 0.063], ["Al", 0.4566, 0.9071, 0.9773], ["Al", 0.9242, 0.6644, 0.7337], ["O", 0.4189, 0.5069, 0.2227], ["O", 0.8332, 0.8234, 0.2693], ["O", 0.817, 0.1567, 0.5964], ["O", 0.8393, 0.571, 0.6437], ["Al", 0.295, 0.3403, 0.6074], ["O", 0.3195, 0.644, 0.53], ["O", 0.6006, 0.1638, 0.9642], ["Nb", 0.8977, 0.8362, 0.1226], ["O", 0.5219, 0.5196, 0.4726], ["O", 0.2953, 0.1897, 0.5701], ["O", 0.4166, 0.4279, 0.6502], ["O", 0.8204, 0.6243, 0.8453], ["Al", 0.2343, 0.1692, 0.4198], ["O", 0.8884, 0.39, 0.4253], ["O", 0.3561, 0.2975, 0.009], ["O", 0.546, 0.3894, 0.0748], ["O", 0.522, 0.3275, 0.861], ["Nb", 0.0068, 0.289, 0.3356], ["O", 0.1778, 0.261, 0.2954], ["O", 0.5806, 0.9381, 0.3144], ["Nb", 0.3702, 0.6979, 0.8874], ["O", 0.7407, 0.8191, 0.4839], ["O", 0.9738, 0.457, 0.2443], ["O", 0.1874, 0.1004, 0.1066], ["O", 0.3348, 0.83, 0.0199], ["O", 0.819, 0.7146, 0.0594], ["O", 0.3809, 0.8785, 0.4546]]}, "run_times": ["r²SCAN and HSE06 on the channel's crystal in our DFT code (8 atoms): 46 s on 16 vCPUs (Intel Xeon).", "melt and quench of the insulator on the channel with PET-MAD, 10 runs (239 atoms): 715 to 1,659 s each on 16 vCPUs (AMD EPYC, Intel Xeon).", "r²SCAN relaxation of the stack in our DFT code, 10 runs (239 atoms): 242 to 901 s each on 16 vCPUs (Intel Xeon).", "melt, quench and vibrations of the glass with PET-MAD, on its energy's gradient, 6 runs (110 atoms): 4,054 to 4,277 s each on 4 vCPUs (AMD EPYC).", "r²SCAN relaxation of the glass in our DFT code, 6 runs (110 atoms): 140 to 361 s each on 16 vCPUs (AMD EPYC, Intel Xeon).", "levels of the glass in our DFT code, once with HSE06 and twice with dielectric-dependent PBE0, 6 runs (110 atoms): 184 to 586 s each on 16 vCPUs (AMD EPYC, Intel Xeon)."]}